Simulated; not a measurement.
{"formula": "Ag2CuAlS4", "space_group": "I-4", "property": "band gap", "method": {"name": "HSE06, without phonons or spin–orbit coupling", "program": "dft", "known_error": "In our tests HSE06 left no gap in two magnets that are measured to have one of about 1 eV or more."}, "notes": ["The calculation keeps the crystal's symmetry, so it could miss a gap that needs orbitals or charges to order, or atoms to pair."], "caution": "Some of these results are doubtful; see the notes after them.", "values": {"band_gap_eV": 0.0, "sizes_of_the_largest_moments_within_atomic_spheres_μB": {"Cu": 0.36, "S": 0.21, "Ag": 0.15}}, "structure": {"cell": {"a": 5.572, "c": 10.589}, "sites": [["Ag", "2a", 0, 0, 0], ["Ag", "2c", 0, 0.5, 0.25], ["Cu", "2b", 0, 0, 0.5], ["Al", "2d", 0, 0.5, 0.75], ["S", "8g", 0.2136, 0.25, 0.6254]], "relaxed_in": "r²SCAN", "starting_structure": "a calculated one from the Alexandria database"}, "ground_state": {"method": "r²SCAN", "program": "dft", "energy_above_hull_meV_per_atom": 86, "band_gap_eV": 0.0, "magnetic_order": "ferromagnetic", "kind_of_order_is_decided_in_this_method": false}, "notes_on_the_results": {"notes": ["It isn't counted as a half-metal in HSE06: the majority spin has a gap of 3.07 eV, but the Fermi level lies at or beyond its lower edge.", "HSE06's run for the gap ends with other moments than the ground state's: the net moment per formula unit goes from 0.48 to 1.91 μB.", "The remaining notes are on the crystal's structure and ground state.", "The magnetic order is undecided, since the lowest states are too close to rank with confidence. DFT often gives a metal weak moments that the real one lacks, so this one's may not be real."]}, "run_times": {"this_property": ["HSE06 single point with band energies (8 atoms, 5×5×5 k-mesh, bands at 9 k-points, spin-polarised): 75 s on 16 vCPUs (AMD EPYC).", "PBEsol+U single point (8 atoms, 16 k-points, spin-polarised): 6 s on 4 vCPUs (AMD EPYC).", "HSE06 single point (8 atoms, 5×5×5 k-mesh, spin-polarised): 62 s on 16 vCPUs (AMD EPYC).", "Together these used 37 vCPU-minutes."]}}